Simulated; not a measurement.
{"formula": "Na2(H2SeO3)(SeO4)·H2O", "space_group": "Cmc2_1", "property": "Raman spectrum", "method": {"name": "harmonic modes at Γ, from force constants, Born charges and Raman tensors by perturbation theory in r²SCAN, with Placzek's formula for a powder's areas at 532 nm and 300 K, off resonance", "program": "The DFT code, with our own scripts for the modes, their symmetries and their areas", "known_error": "In our tests on 40 insulators, half of 110 measured Raman lines were met within 1.4%, and nine in ten within 7%; none of those crystals had an imaginary mode at Γ."}, "notes": ["Strongest means of largest area. Widths aren't calculated, and a narrow line may stand taller.", "A mode whose frequency is imaginary or zero has no Raman strength.", "Only a few kinds of bond are examined in naming a mode's motion, so it may also stretch others.", "Polar modes are given at their transverse frequencies, with only the Raman area that is scattered within about 15 cm⁻¹ of those. Their longitudinal and oblique waves scatter at other frequencies, and are left out of the lines, the total and the shares.", "A negative frequency is an imaginary one.", "Stability away from Γ wasn't calculated.", "The remaining notes are on the crystal's structure and ground state.", "The gap in r²SCAN is typically 20 to 30% too narrow, by our tests."], "caution": "Some of these results are doubtful; see the notes after them.", "structure": {"cell": {"a": 6.867, "b": 11.119, "c": 9.559}, "sites": [["Na", "8b", 0.2377, 0.1709, 0], ["H", "4a", 0, 0.1733, 0.244], ["H", "4a", 0, 0.3087, 0.2227], ["H", "8b", 0.231, 0.4173, 0.9798], ["Se", "4a", 0, 0.093, 0.6762], ["Se", "4a", 0, 0.4401, 0.8051], ["O", "4a", 0, 0.0988, 0.8466], ["O", "4a", 0, 0.2282, 0.6067], ["O", "4a", 0, 0.2332, 0.1709], ["O", "4a", 0, 0.4243, 0.3763], ["O", "8b", 0.1966, 0.0198, 0.6215], ["O", "8b", 0.1943, 0.3692, 0.8941]], "relaxed_in": "r²SCAN", "starting_structure": "a calculated one from the Materials Project"}, "values": {"lines_allowed_by_symmetry": 93, "strongest_line_cm-1": null, "strongest_line_percent_of_area": null, "strongest_line_efficiency_1e-9_per_cm_per_sr": null, "total_efficiency_1e-9_per_cm_per_sr": null, "lines": [{"frequency_cm-1": -81, "symmetry": "A2", "area_percent_of_strongest": null, "kinetic_energy_and_motion": "O 55%, H 28%"}, {"frequency_cm-1": -73, "symmetry": "B1", "area_percent_of_strongest": null, "kinetic_energy_and_motion": "O 40%, H 31%, Na 27%"}, {"frequency_cm-1": 78, "symmetry": "A1", "area_percent_of_strongest": null, "kinetic_energy_and_motion": "O 44%, Se 33%, Na 21%"}, {"frequency_cm-1": 85, "symmetry": "B2", "area_percent_of_strongest": null, "kinetic_energy_and_motion": "Se 56%, O 42%"}, {"frequency_cm-1": 87, "symmetry": "A1", "area_percent_of_strongest": null, "kinetic_energy_and_motion": "Se 62%, O 36%"}, {"frequency_cm-1": 89, "symmetry": "A2", "area_percent_of_strongest": null, "kinetic_energy_and_motion": "Se 62%, O 33%; shifts H₂SeO₃ groups"}, {"frequency_cm-1": 94, "symmetry": "B1", "area_percent_of_strongest": null, "kinetic_energy_and_motion": "O 77%, Se 16%"}, {"frequency_cm-1": 101, "symmetry": "A2", "area_percent_of_strongest": null, "kinetic_energy_and_motion": "Se 48%, O 47%; shifts SeO₄ groups"}, {"frequency_cm-1": 107, "symmetry": "A1", "area_percent_of_strongest": null, "kinetic_energy_and_motion": "O 64%, Se 34%"}, {"frequency_cm-1": 109, "symmetry": "B2", "area_percent_of_strongest": null, "kinetic_energy_and_motion": "O 59%, Se 34%"}, {"frequency_cm-1": 112, "symmetry": "A2", "area_percent_of_strongest": null, "kinetic_energy_and_motion": "O 56%, Na 38%"}, {"frequency_cm-1": 118, "symmetry": "B1", "area_percent_of_strongest": null, "kinetic_energy_and_motion": "Se 38%, O 37%, Na 25%"}, {"frequency_cm-1": 119, "symmetry": "B2", "area_percent_of_strongest": null, "kinetic_energy_and_motion": "Se 49%, O 49%"}, {"frequency_cm-1": 132, "symmetry": "A2", "area_percent_of_strongest": null, "kinetic_energy_and_motion": "O 63%, Na 31%"}, {"frequency_cm-1": 134, "symmetry": "A1", "area_percent_of_strongest": null, "kinetic_energy_and_motion": "O 54%, Na 27%"}, {"frequency_cm-1": 136, "symmetry": "B1", "area_percent_of_strongest": null, "kinetic_energy_and_motion": "O 72%"}, {"frequency_cm-1": 138, "symmetry": "B2", "area_percent_of_strongest": null, "kinetic_energy_and_motion": "O 46%, Na 33%, Se 17%"}, {"frequency_cm-1": 149, "symmetry": "A2", "area_percent_of_strongest": null, "kinetic_energy_and_motion": "O 62%, Na 31%"}, {"frequency_cm-1": 150, "symmetry": "A1", "area_percent_of_strongest": null, "kinetic_energy_and_motion": "O 44%, Se 36%, Na 18%"}, {"frequency_cm-1": 150, "symmetry": "B1", "area_percent_of_strongest": null, "kinetic_energy_and_motion": "Na 61%, O 29%"}, {"frequency_cm-1": 164, "symmetry": "B2", "area_percent_of_strongest": null, "kinetic_energy_and_motion": "O 55%, Se 22%, Na 22%"}, {"frequency_cm-1": 168, "symmetry": "A1", "area_percent_of_strongest": null, "kinetic_energy_and_motion": "O 79%; shifts H₂O groups"}, {"frequency_cm-1": 175, "symmetry": "B2", "area_percent_of_strongest": null, "kinetic_energy_and_motion": "O 53%, Na 34%"}, {"frequency_cm-1": 182, "symmetry": "A2", "area_percent_of_strongest": null, "kinetic_energy_and_motion": "Na 54%, O 42%"}, {"frequency_cm-1": 185, "symmetry": "A2", "area_percent_of_strongest": null, "kinetic_energy_and_motion": "O 53%, Na 41%"}, {"frequency_cm-1": 185, "symmetry": "A1", "area_percent_of_strongest": null, "kinetic_energy_and_motion": "Na 58%, O 25%, Se 15%"}, {"frequency_cm-1": 188, "symmetry": "B2", "area_percent_of_strongest": null, "kinetic_energy_and_motion": "O 62%, Na 24%; shifts H₂O groups"}, {"frequency_cm-1": 189, "symmetry": "B1", "area_percent_of_strongest": null, "kinetic_energy_and_motion": "O 47%, Na 45%"}, {"frequency_cm-1": 190, "symmetry": "B1", "area_percent_of_strongest": null, "kinetic_energy_and_motion": "O 81%, Na 16%"}, {"frequency_cm-1": 202, "symmetry": "A2", "area_percent_of_strongest": null, "kinetic_energy_and_motion": "Na 51%, O 42%"}, {"frequency_cm-1": 216, "symmetry": "A1", "area_percent_of_strongest": null, "kinetic_energy_and_motion": "O 72%, Na 22%"}, {"frequency_cm-1": 220, "symmetry": "B2", "area_percent_of_strongest": null, "kinetic_energy_and_motion": "O 57%, Na 29%"}, {"frequency_cm-1": 227, "symmetry": "A1", "area_percent_of_strongest": null, "kinetic_energy_and_motion": "Na 71%, O 22%"}, {"frequency_cm-1": 227, "symmetry": "B1", "area_percent_of_strongest": null, "kinetic_energy_and_motion": "Na 57%, O 36%"}, {"frequency_cm-1": 230, "symmetry": "B1", "area_percent_of_strongest": null, "kinetic_energy_and_motion": "O 66%, Na 27%"}, {"frequency_cm-1": 233, "symmetry": "B2", "area_percent_of_strongest": null, "kinetic_energy_and_motion": "Na 84%"}, {"frequency_cm-1": 248, "symmetry": "A2", "area_percent_of_strongest": null, "kinetic_energy_and_motion": "O 74%, Na 24%"}, {"frequency_cm-1": 252, "symmetry": "A1", "area_percent_of_strongest": null, "kinetic_energy_and_motion": "Na 49%, O 46%"}, {"frequency_cm-1": 254, "symmetry": "B2", "area_percent_of_strongest": null, "kinetic_energy_and_motion": "O 49%, Na 44%"}, {"frequency_cm-1": 302, "symmetry": "B1", "area_percent_of_strongest": null, "kinetic_energy_and_motion": "H 50%, O 45%; turns H₂O groups"}, {"frequency_cm-1": 304, "symmetry": "A2", "area_percent_of_strongest": null, "kinetic_energy_and_motion": "H 59%, O 36%; turns H₂O groups"}, {"frequency_cm-1": 311, "symmetry": "A1", "area_percent_of_strongest": null, "kinetic_energy_and_motion": "O 88%; bends H₂SeO₃ groups"}, {"frequency_cm-1": 312, "symmetry": "B2", "area_percent_of_strongest": null, "kinetic_energy_and_motion": "O 87%; bends H₂SeO₃ groups"}, {"frequency_cm-1": 327, "symmetry": "A1", "area_percent_of_strongest": null, "kinetic_energy_and_motion": "O 94%; bends SeO₄ groups"}, {"frequency_cm-1": 327, "symmetry": "B2", "area_percent_of_strongest": null, "kinetic_energy_and_motion": "O 96%; bends SeO₄ groups"}, {"frequency_cm-1": 347, "symmetry": "A2", "area_percent_of_strongest": null, "kinetic_energy_and_motion": "O 85%"}, {"frequency_cm-1": 366, "symmetry": "B1", "area_percent_of_strongest": null, "kinetic_energy_and_motion": "O 86%"}, {"frequency_cm-1": 383, "symmetry": "A1", "area_percent_of_strongest": null, "kinetic_energy_and_motion": "O 73%, Se 23%; bends SeO₄ groups"}, {"frequency_cm-1": 388, "symmetry": "B1", "area_percent_of_strongest": null, "kinetic_energy_and_motion": "O 93%; bends H₂SeO₃ groups"}, {"frequency_cm-1": 391, "symmetry": "B2", "area_percent_of_strongest": null, "kinetic_energy_and_motion": "O 71%, Se 22%"}, {"frequency_cm-1": 391, "symmetry": "A1", "area_percent_of_strongest": null, "kinetic_energy_and_motion": "O 70%, Se 20%; bends SeO₄ groups"}, {"frequency_cm-1": 398, "symmetry": "A2", "area_percent_of_strongest": null, "kinetic_energy_and_motion": "O 91%; bends SeO₄ groups"}, {"frequency_cm-1": 400, "symmetry": "B2", "area_percent_of_strongest": null, "kinetic_energy_and_motion": "O 75%, Se 17%; bends SeO₄ groups"}, {"frequency_cm-1": 422, "symmetry": "A2", "area_percent_of_strongest": null, "kinetic_energy_and_motion": "O 81%; bends SeO₄ groups"}, {"frequency_cm-1": 426, "symmetry": "B1", "area_percent_of_strongest": null, "kinetic_energy_and_motion": "O 75%, Se 18%; bends SeO₄ groups"}, {"frequency_cm-1": 443, "symmetry": "A1", "area_percent_of_strongest": null, "kinetic_energy_and_motion": "O 65%, H 25%"}, {"frequency_cm-1": 446, "symmetry": "B2", "area_percent_of_strongest": null, "kinetic_energy_and_motion": "O 47%, H 44%"}, {"frequency_cm-1": 482, "symmetry": "A1", "area_percent_of_strongest": null, "kinetic_energy_and_motion": "H 65%, O 29%; turns H₂O groups"}, {"frequency_cm-1": 500, "symmetry": "B2", "area_percent_of_strongest": null, "kinetic_energy_and_motion": "O 48%, H 46%"}, {"frequency_cm-1": 614, "symmetry": "A2", "area_percent_of_strongest": null, "kinetic_energy_and_motion": "H 81%, O 17%; turns H₂O groups"}, {"frequency_cm-1": 619, "symmetry": "B1", "area_percent_of_strongest": null, "kinetic_energy_and_motion": "H 87%; turns H₂O groups"}, {"frequency_cm-1": 654, "symmetry": "B1", "area_percent_of_strongest": null, "kinetic_energy_and_motion": "O 75%, Se 16%; stretches Se–O antisymmetrically"}, {"frequency_cm-1": 662, "symmetry": "A2", "area_percent_of_strongest": null, "kinetic_energy_and_motion": "O 71%; stretches Se–O antisymmetrically"}, {"frequency_cm-1": 680, "symmetry": "B2", "area_percent_of_strongest": null, "kinetic_energy_and_motion": "O 82%, Se 16%; stretches Se–O symmetrically"}, {"frequency_cm-1": 683, "symmetry": "A1", "area_percent_of_strongest": null, "kinetic_energy_and_motion": "O 82%, Se 15%; stretches Se–O symmetrically"}, {"frequency_cm-1": 779, "symmetry": "A2", "area_percent_of_strongest": null, "kinetic_energy_and_motion": "H 83%; bends H₂SeO₃ groups"}, {"frequency_cm-1": 783, "symmetry": "B1", "area_percent_of_strongest": null, "kinetic_energy_and_motion": "H 93%; bends H₂SeO₃ groups"}, {"frequency_cm-1": 807, "symmetry": "A1", "area_percent_of_strongest": null, "kinetic_energy_and_motion": "O 70%, H 21%; stretches Se–O"}, {"frequency_cm-1": 817, "symmetry": "B2", "area_percent_of_strongest": null, "kinetic_energy_and_motion": "O 85%; stretches Se–O"}, {"frequency_cm-1": 818, "symmetry": "B1", "area_percent_of_strongest": null, "kinetic_energy_and_motion": "O 76%, Se 21%; stretches Se–O antisymmetrically"}, {"frequency_cm-1": 819, "symmetry": "A2", "area_percent_of_strongest": null, "kinetic_energy_and_motion": "O 69%, Se 19%; stretches Se–O antisymmetrically"}, {"frequency_cm-1": 835, "symmetry": "B2", "area_percent_of_strongest": null, "kinetic_energy_and_motion": "H 84%; bends H₂SeO₃ groups"}, {"frequency_cm-1": 835, "symmetry": "A1", "area_percent_of_strongest": null, "kinetic_energy_and_motion": "H 72%, O 26%; bends H₂SeO₃ groups"}, {"frequency_cm-1": 854, "symmetry": "B2", "area_percent_of_strongest": null, "kinetic_energy_and_motion": "O 85%; stretches Se–O"}, {"frequency_cm-1": 860, "symmetry": "A1", "area_percent_of_strongest": null, "kinetic_energy_and_motion": "O 85%; stretches Se–O"}, {"frequency_cm-1": 867, "symmetry": "A1", "area_percent_of_strongest": null, "kinetic_energy_and_motion": "O 86%; stretches Se–O"}, {"frequency_cm-1": 876, "symmetry": "B2", "area_percent_of_strongest": null, "kinetic_energy_and_motion": "O 85%; stretches Se–O"}, {"frequency_cm-1": 909, "symmetry": "A1", "area_percent_of_strongest": null, "kinetic_energy_and_motion": "O 77%, Se 19%; stretches Se–O antisymmetrically"}, {"frequency_cm-1": 931, "symmetry": "B2", "area_percent_of_strongest": null, "kinetic_energy_and_motion": "O 76%, Se 20%; stretches Se–O antisymmetrically"}, {"frequency_cm-1": 1298, "symmetry": "B1", "area_percent_of_strongest": null, "kinetic_energy_and_motion": "H 96%; bends H₂SeO₃ groups"}, {"frequency_cm-1": 1301, "symmetry": "A2", "area_percent_of_strongest": null, "kinetic_energy_and_motion": "H 96%; bends H₂SeO₃ groups"}, {"frequency_cm-1": 1325, "symmetry": "A1", "area_percent_of_strongest": null, "kinetic_energy_and_motion": "H 95%; bends H₂SeO₃ groups"}, {"frequency_cm-1": 1336, "symmetry": "B2", "area_percent_of_strongest": null, "kinetic_energy_and_motion": "H 95%; bends H₂SeO₃ groups"}, {"frequency_cm-1": 1677, "symmetry": "A1", "area_percent_of_strongest": null, "kinetic_energy_and_motion": "H 93%; bends H₂O groups"}, {"frequency_cm-1": 1682, "symmetry": "B2", "area_percent_of_strongest": null, "kinetic_energy_and_motion": "H 93%; bends H₂O groups"}, {"frequency_cm-1": 2832, "symmetry": "B1", "area_percent_of_strongest": null, "kinetic_energy_and_motion": "H 93%; stretches O–H"}, {"frequency_cm-1": 2835, "symmetry": "A2", "area_percent_of_strongest": null, "kinetic_energy_and_motion": "H 93%; stretches O–H"}, {"frequency_cm-1": 2883, "symmetry": "A1", "area_percent_of_strongest": null, "kinetic_energy_and_motion": "H 93%; stretches O–H"}, {"frequency_cm-1": 2963, "symmetry": "B2", "area_percent_of_strongest": null, "kinetic_energy_and_motion": "H 93%; stretches O–H"}, {"frequency_cm-1": 3571, "symmetry": "A1", "area_percent_of_strongest": null, "kinetic_energy_and_motion": "H 95%; stretches O–H"}, {"frequency_cm-1": 3574, "symmetry": "B2", "area_percent_of_strongest": null, "kinetic_energy_and_motion": "H 95%; stretches O–H"}, {"frequency_cm-1": 3774, "symmetry": "A1", "area_percent_of_strongest": null, "kinetic_energy_and_motion": "H 94%; stretches O–H"}, {"frequency_cm-1": 3774, "symmetry": "B2", "area_percent_of_strongest": null, "kinetic_energy_and_motion": "H 94%; stretches O–H"}], "optical_modes_by_where_symmetry_allows_them": {"Raman": "20A2", "Raman and infrared": "27A1 + 19B1 + 27B2"}, "mean_electronic_permittivity": 2.57}, "ground_state": {"method": "r²SCAN", "program": "dft", "energy_above_hull_meV_per_atom": 0, "magnetic_order": "none"}, "notes_on_the_results": {"notes": ["By the unsettled areas, the line of largest area above 50 cm⁻¹, at 807 cm⁻¹ and of symmetry A1, has an efficiency of 66.4 × 10⁻⁹ per cm and steradian, and 11% of the area of all the transverse lines above 50 cm⁻¹. Together, they have 622 × 10⁻⁹ per cm and steradian.", "The line at 683 cm⁻¹ is 73% as strong as the strongest, so the calculation's error could make them change places.", "No strongest line or area counts as a value, since the structure is unstable as calculated.", "In the vibration at 807 cm⁻¹, with the largest move of an atom taken as 0.1 Å, the first-order changes of length include 0.00 to +0.05 Å for Se–O (1.63 to 1.77 Å long, and changing most at 1.66) and −0.03 to 0.00 Å for Na–O (2.34 to 2.44 Å long, and changing most at 2.43).", "For the three strongest lines by the unsettled areas, the sites with at least 15% of the kinetic energy are: O5 (67%) and H3 (21%) in the A1 line at 807 cm⁻¹; O6 (79%) and Se2 (15%) in the A1 line at 683 cm⁻¹; O2 (75%) in the A1 line at 867 cm⁻¹. An element's sites are numbered in the structure's order.", "An imaginary frequency means that in r²SCAN the crystal would distort along that vibration. Moving the atoms along the vibration at 81i cm⁻¹ would lower the space group to P2_1."]}, "run_times": {"this_property": ["r²SCAN DFPT Γ-point phonons, permittivity and Born charges with their ground state (32 atoms, 24 k-points, further k-points of its own for the field's response): 57 s on 16 vCPUs (AMD EPYC).", "r²SCAN DFPT Raman tensors and χ⁽²⁾ with their ground state (32 atoms, 18 k-points, further k-points of its own for the field's response): 45 s on 16 vCPUs (AMD EPYC).", "Together these used 27 vCPU-minutes."]}}